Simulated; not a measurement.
{"formula": "RaSi(PO4)2", "space_group": "C2/m", "property": "refractive index and optical absorption", "method": {"name": "r²SCAN by independent particles, moved to HSE06's gap, without excitons, local fields, phonons or spin–orbit coupling", "program": "dft", "known_error": "In our tests on 54 crystals with direct gaps over 1.2 eV, it missed the refractive index measured below the gap by 3% on average, while Abbe numbers were about a quarter too high, and absorption near the edge was often only half the measured."}, "notes": ["The onsets share the error of HSE06's gap. In our tests on 19 crystals other than halides to which it gave over 6 eV, HSE06 missed the measured gap, mostly an edge of absorption, by 0.65 eV on average, and was usually too narrow.", "The remaining notes are on the crystal's structure and ground state.", "Nearly all the compounds of Ra from which the hull is built are copies of like elements' compounds, so a missing competing phase is likelier than usual.", "The gap in r²SCAN is typically 20 to 30% too narrow, by our tests."], "values": {"refractive_index_at_long_wavelengths": 1.64, "electronic_permittivity": 2.7, "refractive_index_at_589_nm": 1.65, "refractive_index_at_589_nm_by_polarisation": {"at 9° from a": 1.64, "along b": 1.65, "nearly perpendicular to the ab plane": 1.67}, "birefringence_at_long_wavelengths": 0.024, "birefringence_at_589_nm": 0.025, "abbe_number": 88, "onset_of_direct_absorption_at_1_per_μm_eV": 8.09, "onset_above_band_gap_eV": 1.06, "onset_of_direct_absorption_at_10_per_μm_eV": 8.94, "direct_absorption_at_589_nm_per_μm": 0, "efficiency_of_an_ideal_solar_cell_0.5_μm_thick_by_direct_absorption_percent": 0.0}, "structure": {"cell": {"a": 7.968, "b": 4.98, "c": 7.854, "beta": 94.72}, "sites": [["Ra", "2a", 0, 0, 0], ["Si", "2c", 0, 0, 0.5], ["P", "4i", 0.3652, 0, 0.6858], ["O", "4i", 0.2155, 0, 0.5535], ["O", "4i", 0.3222, 0, 0.8706], ["O", "8j", 0.0251, 0.2481, 0.3398]], "relaxed_in": "r²SCAN", "starting_structure": "a guess, made by putting other elements into another crystal's structure, with its cell estimated from like compounds, by learned potentials and a fit to DFT's volumes"}, "ground_state": {"method": "r²SCAN", "program": "dft", "energy_above_hull_meV_per_atom": 0, "magnetic_order": "none"}, "notes_on_the_results": {"notes": ["Every transition is moved up by 1.16 eV, which makes the least direct gap 7.08 eV, as in HSE06. The band gap in HSE06 is 7.03 eV, and without phonons nothing is absorbed between the two.", "The transition across r²SCAN's least direct gap, at Γ, is forbidden or nearly so: its Kane energy 2|p|²/m is under 0.01 eV. The first transition at that point whose mean Kane energy is 1 eV or more lies 1.65 eV higher.", "Direct absorption that is under 1 per μm, but can still matter in a thick piece, begins at the least direct gap of 7.08 eV.", "Some polarisation reaches 1 per μm at 7.65 eV, and at 8.66 eV all of them do, a spread of 1.01 eV. The first polarisation lies along b and the last at 28° from c, 90° apart.", "Up to 14 eV, the mean ε₂, smoothed by 0.1 eV, has a peak of 3.5 at 12.6 eV."]}, "run_times": {"this_property": ["HSE06 single point with band energies (12 atoms, 36 k-points, bands at 2 k-points): 8 s on 16 vCPUs (AMD EPYC).", "r²SCAN single point with independent-particle optics, 2 runs (12 atoms, 108 k-points): 21 s (1 k-point for the optics, 30 empty bands) and 3.8 min (42 empty bands, k·p interpolation between the k-points) on 4 vCPUs (Intel Xeon).", "Together these used 19 vCPU-minutes."]}}